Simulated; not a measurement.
{"formula": "Zr(SO4)2", "space_group": "Pnma", "property": "shifts of the vibrations at Γ with pressure", "method": {"name": "harmonic modes at Γ, from force constants by perturbation theory in r²SCAN, in cells with 2% less and more volume, with the shape and atoms relaxed", "program": "The DFT code, with our own scripts for the modes and their slopes", "known_error": "In our tests on 14 insulators without moments, half of 62 measured slopes, all under 10 cm⁻¹ per GPa, were met within 0.4, and nine in ten within 1.1."}, "notes": ["A Grüneisen parameter is −d ln ν/d ln V, and a slope is that times the frequency over the bulk modulus, both at zero pressure and 0 K.", "Under 50 cm⁻¹ neither a Grüneisen parameter nor a slope counts as a value, since a small error in the forces can change them much.", "In our tests, two codes' Grüneisen parameters differed by up to 0.15 for lines above 170 cm⁻¹, and mostly by up to 0.4 for those from 90 to 150, and none under 90 was compared. For a line near 90 cm⁻¹ that pressure softens fast, they were −5.9 and −4.4.", "Polar modes are taken at their transverse frequencies.", "The remaining notes are on the crystal's structure and ground state.", "The gap in r²SCAN is typically 20 to 30% too narrow, by our tests."], "values": {"highest_mode_slope_cm-1_per_GPa": 0.9, "highest_mode_gruneisen_parameter": 0.06, "least_gruneisen_parameter_of_modes_from_50_cm-1": -4.4, "modes": [{"frequency_cm-1": 45, "symmetry": "Au", "allowed_in": "neither Raman nor infrared", "gruneisen_parameter": null, "slope_cm-1_per_GPa": null, "kinetic_energy_and_motion": "O 62%, Zr 25%"}, {"frequency_cm-1": 48, "symmetry": "B3g", "allowed_in": "Raman", "gruneisen_parameter": null, "slope_cm-1_per_GPa": null, "kinetic_energy_and_motion": "O 88%; turns SO₄ groups"}, {"frequency_cm-1": 63, "symmetry": "B1g", "allowed_in": "Raman", "gruneisen_parameter": -4.4, "slope_cm-1_per_GPa": -3.4, "kinetic_energy_and_motion": "O 83%; turns SO₄ groups"}, {"frequency_cm-1": 82, "symmetry": "B3u", "allowed_in": "infrared", "gruneisen_parameter": -0.1, "slope_cm-1_per_GPa": -0.1, "kinetic_energy_and_motion": "O 72%, S 21%; shifts SO₄ groups"}, {"frequency_cm-1": 83, "symmetry": "B2u", "allowed_in": "infrared", "gruneisen_parameter": -1.6, "slope_cm-1_per_GPa": -1.6, "kinetic_energy_and_motion": "O 95%; turns SO₄ groups"}, {"frequency_cm-1": 85, "symmetry": "B2g", "allowed_in": "Raman", "gruneisen_parameter": 1.0, "slope_cm-1_per_GPa": 1.1, "kinetic_energy_and_motion": "O 89%; turns SO₄ groups"}, {"frequency_cm-1": 89, "symmetry": "Ag", "allowed_in": "Raman", "gruneisen_parameter": 1.5, "slope_cm-1_per_GPa": 1.6, "kinetic_energy_and_motion": "O 72%, Zr 20%; turns SO₄ groups"}, {"frequency_cm-1": 93, "symmetry": "B1u", "allowed_in": "infrared", "gruneisen_parameter": 2.2, "slope_cm-1_per_GPa": 2.5, "kinetic_energy_and_motion": "O 50%, Zr 32%, S 19%; shifts SO₄ groups"}, {"frequency_cm-1": 97, "symmetry": "B3g", "allowed_in": "Raman", "gruneisen_parameter": 0.5, "slope_cm-1_per_GPa": 0.6, "kinetic_energy_and_motion": "O 98%; turns SO₄ groups"}, {"frequency_cm-1": 102, "symmetry": "Au", "allowed_in": "neither Raman nor infrared", "gruneisen_parameter": 2.5, "slope_cm-1_per_GPa": 3.1, "kinetic_energy_and_motion": "O 65%, Zr 24%"}, {"frequency_cm-1": 111, "symmetry": "B1g", "allowed_in": "Raman", "gruneisen_parameter": 1.8, "slope_cm-1_per_GPa": 2.4, "kinetic_energy_and_motion": "O 82%, Zr 17%; turns SO₄ groups"}, {"frequency_cm-1": 113, "symmetry": "B3g", "allowed_in": "Raman", "gruneisen_parameter": 1.0, "slope_cm-1_per_GPa": 1.4, "kinetic_energy_and_motion": "Zr 49%, O 35%, S 16%"}, {"frequency_cm-1": 123, "symmetry": "Ag", "allowed_in": "Raman", "gruneisen_parameter": 0.9, "slope_cm-1_per_GPa": 1.4, "kinetic_energy_and_motion": "O 53%, Zr 28%, S 20%"}, {"frequency_cm-1": 130, "symmetry": "B1u", "allowed_in": "infrared", "gruneisen_parameter": 1.1, "slope_cm-1_per_GPa": 1.7, "kinetic_energy_and_motion": "O 73%, S 16%"}, {"frequency_cm-1": 143, "symmetry": "B1g", "allowed_in": "Raman", "gruneisen_parameter": 1.5, "slope_cm-1_per_GPa": 2.6, "kinetic_energy_and_motion": "O 51%, Zr 33%, S 16%"}, {"frequency_cm-1": 149, "symmetry": "Ag", "allowed_in": "Raman", "gruneisen_parameter": 0.1, "slope_cm-1_per_GPa": 0.1, "kinetic_energy_and_motion": "Zr 51%, O 35%"}, {"frequency_cm-1": 151, "symmetry": "B3u", "allowed_in": "infrared", "gruneisen_parameter": 4.6, "slope_cm-1_per_GPa": 8.4, "kinetic_energy_and_motion": "O 54%, Zr 30%, S 16%; shifts SO₄ groups"}, {"frequency_cm-1": 151, "symmetry": "Au", "allowed_in": "neither Raman nor infrared", "gruneisen_parameter": -1.0, "slope_cm-1_per_GPa": -1.8, "kinetic_energy_and_motion": "O 92%; turns SO₄ groups"}, {"frequency_cm-1": 164, "symmetry": "B2g", "allowed_in": "Raman", "gruneisen_parameter": 2.9, "slope_cm-1_per_GPa": 5.7, "kinetic_energy_and_motion": "O 62%, S 24%; shifts SO₄ groups"}, {"frequency_cm-1": 172, "symmetry": "Au", "allowed_in": "neither Raman nor infrared", "gruneisen_parameter": 1.44, "slope_cm-1_per_GPa": 3.0, "kinetic_energy_and_motion": "O 88%"}, {"frequency_cm-1": 177, "symmetry": "B3g", "allowed_in": "Raman", "gruneisen_parameter": 0.48, "slope_cm-1_per_GPa": 1.0, "kinetic_energy_and_motion": "O 89%; turns SO₄ groups"}, {"frequency_cm-1": 183, "symmetry": "B2u", "allowed_in": "infrared", "gruneisen_parameter": 0.18, "slope_cm-1_per_GPa": 0.4, "kinetic_energy_and_motion": "O 96%; turns SO₄ groups"}, {"frequency_cm-1": 187, "symmetry": "Ag", "allowed_in": "Raman", "gruneisen_parameter": 0.78, "slope_cm-1_per_GPa": 1.8, "kinetic_energy_and_motion": "O 73%, S 27%; shifts SO₄ groups"}, {"frequency_cm-1": 190, "symmetry": "B1g", "allowed_in": "Raman", "gruneisen_parameter": -0.1, "slope_cm-1_per_GPa": -0.2, "kinetic_energy_and_motion": "O 91%; turns SO₄ groups"}, {"frequency_cm-1": 197, "symmetry": "B2g", "allowed_in": "Raman", "gruneisen_parameter": 1.24, "slope_cm-1_per_GPa": 3.0, "kinetic_energy_and_motion": "Zr 81%"}, {"frequency_cm-1": 199, "symmetry": "B1g", "allowed_in": "Raman", "gruneisen_parameter": 2.3, "slope_cm-1_per_GPa": 5.5, "kinetic_energy_and_motion": "O 95%; turns SO₄ groups"}, {"frequency_cm-1": 199, "symmetry": "B3u", "allowed_in": "infrared", "gruneisen_parameter": 1.08, "slope_cm-1_per_GPa": 2.6, "kinetic_energy_and_motion": "O 84%; turns SO₄ groups"}, {"frequency_cm-1": 203, "symmetry": "B2g", "allowed_in": "Raman", "gruneisen_parameter": 1.2, "slope_cm-1_per_GPa": 2.9, "kinetic_energy_and_motion": "O 73%"}, {"frequency_cm-1": 204, "symmetry": "B2u", "allowed_in": "infrared", "gruneisen_parameter": 1.62, "slope_cm-1_per_GPa": 4.0, "kinetic_energy_and_motion": "O 67%, Zr 24%"}, {"frequency_cm-1": 211, "symmetry": "Au", "allowed_in": "neither Raman nor infrared", "gruneisen_parameter": 0.26, "slope_cm-1_per_GPa": 0.7, "kinetic_energy_and_motion": "O 97%; turns SO₄ groups"}, {"frequency_cm-1": 213, "symmetry": "B3g", "allowed_in": "Raman", "gruneisen_parameter": 0.56, "slope_cm-1_per_GPa": 1.4, "kinetic_energy_and_motion": "O 96%; turns SO₄ groups"}, {"frequency_cm-1": 218, "symmetry": "B1u", "allowed_in": "infrared", "gruneisen_parameter": 1.81, "slope_cm-1_per_GPa": 4.8, "kinetic_energy_and_motion": "O 51%, Zr 39%"}, {"frequency_cm-1": 219, "symmetry": "B2u", "allowed_in": "infrared", "gruneisen_parameter": 0.37, "slope_cm-1_per_GPa": 1.0, "kinetic_energy_and_motion": "O 93%; turns SO₄ groups"}, {"frequency_cm-1": 225, "symmetry": "B1g", "allowed_in": "Raman", "gruneisen_parameter": -0.21, "slope_cm-1_per_GPa": -0.6, "kinetic_energy_and_motion": "O 78%, Zr 18%; turns SO₄ groups"}, {"frequency_cm-1": 230, "symmetry": "B3u", "allowed_in": "infrared", "gruneisen_parameter": 0.85, "slope_cm-1_per_GPa": 2.4, "kinetic_energy_and_motion": "O 52%, Zr 40%"}, {"frequency_cm-1": 232, "symmetry": "Ag", "allowed_in": "Raman", "gruneisen_parameter": 1.82, "slope_cm-1_per_GPa": 5.1, "kinetic_energy_and_motion": "O 66%, S 20%; shifts SO₄ groups"}, {"frequency_cm-1": 233, "symmetry": "B1u", "allowed_in": "infrared", "gruneisen_parameter": 1.01, "slope_cm-1_per_GPa": 2.9, "kinetic_energy_and_motion": "O 74%, Zr 15%"}, {"frequency_cm-1": 236, "symmetry": "B2u", "allowed_in": "infrared", "gruneisen_parameter": 0.62, "slope_cm-1_per_GPa": 1.8, "kinetic_energy_and_motion": "O 59%, Zr 35%"}, {"frequency_cm-1": 239, "symmetry": "B2g", "allowed_in": "Raman", "gruneisen_parameter": 1.37, "slope_cm-1_per_GPa": 4.0, "kinetic_energy_and_motion": "O 61%, S 26%; shifts SO₄ groups"}, {"frequency_cm-1": 244, "symmetry": "Ag", "allowed_in": "Raman", "gruneisen_parameter": 1.73, "slope_cm-1_per_GPa": 5.1, "kinetic_energy_and_motion": "O 49%, Zr 43%"}, {"frequency_cm-1": 248, "symmetry": "B3g", "allowed_in": "Raman", "gruneisen_parameter": 1.07, "slope_cm-1_per_GPa": 3.2, "kinetic_energy_and_motion": "O 84%"}, {"frequency_cm-1": 250, "symmetry": "Au", "allowed_in": "neither Raman nor infrared", "gruneisen_parameter": 1.05, "slope_cm-1_per_GPa": 3.2, "kinetic_energy_and_motion": "O 53%, Zr 40%"}, {"frequency_cm-1": 251, "symmetry": "B1u", "allowed_in": "infrared", "gruneisen_parameter": 1.82, "slope_cm-1_per_GPa": 5.5, "kinetic_energy_and_motion": "O 46%, Zr 45%"}, {"frequency_cm-1": 254, "symmetry": "B2g", "allowed_in": "Raman", "gruneisen_parameter": 1.45, "slope_cm-1_per_GPa": 4.4, "kinetic_energy_and_motion": "O 67%, S 28%; shifts SO₄ groups"}, {"frequency_cm-1": 256, "symmetry": "B3u", "allowed_in": "infrared", "gruneisen_parameter": 0.73, "slope_cm-1_per_GPa": 2.2, "kinetic_energy_and_motion": "O 55%, Zr 23%, S 22%; shifts SO₄ groups"}, {"frequency_cm-1": 263, "symmetry": "B3g", "allowed_in": "Raman", "gruneisen_parameter": 1.17, "slope_cm-1_per_GPa": 3.7, "kinetic_energy_and_motion": "O 61%, Zr 32%"}, {"frequency_cm-1": 265, "symmetry": "B2u", "allowed_in": "infrared", "gruneisen_parameter": 0.71, "slope_cm-1_per_GPa": 2.3, "kinetic_energy_and_motion": "O 98%; turns SO₄ groups"}, {"frequency_cm-1": 265, "symmetry": "B1g", "allowed_in": "Raman", "gruneisen_parameter": 1.43, "slope_cm-1_per_GPa": 4.6, "kinetic_energy_and_motion": "O 70%, Zr 16%; shifts SO₄ groups"}, {"frequency_cm-1": 267, "symmetry": "B1u", "allowed_in": "infrared", "gruneisen_parameter": 0.88, "slope_cm-1_per_GPa": 2.8, "kinetic_energy_and_motion": "O 58%, S 29%; shifts SO₄ groups"}, {"frequency_cm-1": 289, "symmetry": "Ag", "allowed_in": "Raman", "gruneisen_parameter": 1.78, "slope_cm-1_per_GPa": 6.2, "kinetic_energy_and_motion": "O 80%, S 19%"}, {"frequency_cm-1": 289, "symmetry": "B2g", "allowed_in": "Raman", "gruneisen_parameter": 0.42, "slope_cm-1_per_GPa": 1.4, "kinetic_energy_and_motion": "O 82%, S 15%"}, {"frequency_cm-1": 293, "symmetry": "Au", "allowed_in": "neither Raman nor infrared", "gruneisen_parameter": 0.43, "slope_cm-1_per_GPa": 1.5, "kinetic_energy_and_motion": "O 98%; turns SO₄ groups"}, {"frequency_cm-1": 310, "symmetry": "B1u", "allowed_in": "infrared", "gruneisen_parameter": 1.39, "slope_cm-1_per_GPa": 5.2, "kinetic_energy_and_motion": "O 90%; turns SO₄ groups"}, {"frequency_cm-1": 312, "symmetry": "B3u", "allowed_in": "infrared", "gruneisen_parameter": 0.72, "slope_cm-1_per_GPa": 2.7, "kinetic_energy_and_motion": "O 70%, Zr 17%"}, {"frequency_cm-1": 323, "symmetry": "B2g", "allowed_in": "Raman", "gruneisen_parameter": 1.37, "slope_cm-1_per_GPa": 5.3, "kinetic_energy_and_motion": "Zr 56%, O 39%"}, {"frequency_cm-1": 326, "symmetry": "Ag", "allowed_in": "Raman", "gruneisen_parameter": 0.86, "slope_cm-1_per_GPa": 3.4, "kinetic_energy_and_motion": "O 57%, Zr 37%"}, {"frequency_cm-1": 328, "symmetry": "B3u", "allowed_in": "infrared", "gruneisen_parameter": 1.52, "slope_cm-1_per_GPa": 6.0, "kinetic_energy_and_motion": "O 52%, Zr 40%"}, {"frequency_cm-1": 419, "symmetry": "B3u", "allowed_in": "infrared", "gruneisen_parameter": 0.28, "slope_cm-1_per_GPa": 1.4, "kinetic_energy_and_motion": "O 99%; bends SO₄ groups"}, {"frequency_cm-1": 420, "symmetry": "B1u", "allowed_in": "infrared", "gruneisen_parameter": 0.2, "slope_cm-1_per_GPa": 1.0, "kinetic_energy_and_motion": "O 99%; bends SO₄ groups"}, {"frequency_cm-1": 422, "symmetry": "Au", "allowed_in": "neither Raman nor infrared", "gruneisen_parameter": 0.52, "slope_cm-1_per_GPa": 2.7, "kinetic_energy_and_motion": "O 98%; bends SO₄ groups"}, {"frequency_cm-1": 424, "symmetry": "B2u", "allowed_in": "infrared", "gruneisen_parameter": 0.51, "slope_cm-1_per_GPa": 2.6, "kinetic_energy_and_motion": "O 99%; bends SO₄ groups"}, {"frequency_cm-1": 429, "symmetry": "Au", "allowed_in": "neither Raman nor infrared", "gruneisen_parameter": 0.22, "slope_cm-1_per_GPa": 1.1, "kinetic_energy_and_motion": "O 100%; bends SO₄ groups"}, {"frequency_cm-1": 434, "symmetry": "B2u", "allowed_in": "infrared", "gruneisen_parameter": 0.24, "slope_cm-1_per_GPa": 1.3, "kinetic_energy_and_motion": "O 98%; bends SO₄ groups"}, {"frequency_cm-1": 439, "symmetry": "B2g", "allowed_in": "Raman", "gruneisen_parameter": 0.21, "slope_cm-1_per_GPa": 1.1, "kinetic_energy_and_motion": "O 97%; bends SO₄ groups"}, {"frequency_cm-1": 442, "symmetry": "Ag", "allowed_in": "Raman", "gruneisen_parameter": 0.27, "slope_cm-1_per_GPa": 1.4, "kinetic_energy_and_motion": "O 99%; bends SO₄ groups"}, {"frequency_cm-1": 448, "symmetry": "B1u", "allowed_in": "infrared", "gruneisen_parameter": 0.28, "slope_cm-1_per_GPa": 1.5, "kinetic_energy_and_motion": "O 98%; bends SO₄ groups"}, {"frequency_cm-1": 448, "symmetry": "B3g", "allowed_in": "Raman", "gruneisen_parameter": 0.5, "slope_cm-1_per_GPa": 2.7, "kinetic_energy_and_motion": "O 99%; bends SO₄ groups"}, {"frequency_cm-1": 451, "symmetry": "B1g", "allowed_in": "Raman", "gruneisen_parameter": 0.3, "slope_cm-1_per_GPa": 1.6, "kinetic_energy_and_motion": "O 100%; bends SO₄ groups"}, {"frequency_cm-1": 452, "symmetry": "Ag", "allowed_in": "Raman", "gruneisen_parameter": 0.4, "slope_cm-1_per_GPa": 2.2, "kinetic_energy_and_motion": "O 96%; bends SO₄ groups"}, {"frequency_cm-1": 453, "symmetry": "B3u", "allowed_in": "infrared", "gruneisen_parameter": 0.33, "slope_cm-1_per_GPa": 1.8, "kinetic_energy_and_motion": "O 98%; bends SO₄ groups"}, {"frequency_cm-1": 459, "symmetry": "B2g", "allowed_in": "Raman", "gruneisen_parameter": 0.39, "slope_cm-1_per_GPa": 2.1, "kinetic_energy_and_motion": "O 94%; bends SO₄ groups"}, {"frequency_cm-1": 474, "symmetry": "B1g", "allowed_in": "Raman", "gruneisen_parameter": 0.48, "slope_cm-1_per_GPa": 2.7, "kinetic_energy_and_motion": "O 99%; bends SO₄ groups"}, {"frequency_cm-1": 477, "symmetry": "B3g", "allowed_in": "Raman", "gruneisen_parameter": 0.31, "slope_cm-1_per_GPa": 1.8, "kinetic_energy_and_motion": "O 100%; bends SO₄ groups"}, {"frequency_cm-1": 576, "symmetry": "B1u", "allowed_in": "infrared", "gruneisen_parameter": 0.25, "slope_cm-1_per_GPa": 1.7, "kinetic_energy_and_motion": "O 73%, S 26%; bends SO₄ groups"}, {"frequency_cm-1": 577, "symmetry": "B3u", "allowed_in": "infrared", "gruneisen_parameter": 0.2, "slope_cm-1_per_GPa": 1.4, "kinetic_energy_and_motion": "O 72%, S 28%; bends SO₄ groups"}, {"frequency_cm-1": 580, "symmetry": "Ag", "allowed_in": "Raman", "gruneisen_parameter": 0.24, "slope_cm-1_per_GPa": 1.7, "kinetic_energy_and_motion": "O 72%, S 27%; bends SO₄ groups"}, {"frequency_cm-1": 583, "symmetry": "B2g", "allowed_in": "Raman", "gruneisen_parameter": 0.24, "slope_cm-1_per_GPa": 1.7, "kinetic_energy_and_motion": "O 74%, S 25%; bends SO₄ groups"}, {"frequency_cm-1": 599, "symmetry": "B1u", "allowed_in": "infrared", "gruneisen_parameter": 0.38, "slope_cm-1_per_GPa": 2.8, "kinetic_energy_and_motion": "O 71%, S 27%; bends SO₄ groups"}, {"frequency_cm-1": 601, "symmetry": "B3u", "allowed_in": "infrared", "gruneisen_parameter": 0.35, "slope_cm-1_per_GPa": 2.5, "kinetic_energy_and_motion": "O 76%, S 23%; bends SO₄ groups"}, {"frequency_cm-1": 605, "symmetry": "B2g", "allowed_in": "Raman", "gruneisen_parameter": 0.35, "slope_cm-1_per_GPa": 2.6, "kinetic_energy_and_motion": "O 78%, S 22%; bends SO₄ groups"}, {"frequency_cm-1": 606, "symmetry": "Ag", "allowed_in": "Raman", "gruneisen_parameter": 0.4, "slope_cm-1_per_GPa": 2.9, "kinetic_energy_and_motion": "O 76%, S 22%; bends SO₄ groups"}, {"frequency_cm-1": 614, "symmetry": "B1g", "allowed_in": "Raman", "gruneisen_parameter": 0.28, "slope_cm-1_per_GPa": 2.1, "kinetic_energy_and_motion": "O 66%, S 34%; bends SO₄ groups"}, {"frequency_cm-1": 617, "symmetry": "Au", "allowed_in": "neither Raman nor infrared", "gruneisen_parameter": 0.32, "slope_cm-1_per_GPa": 2.4, "kinetic_energy_and_motion": "O 66%, S 34%; bends SO₄ groups"}, {"frequency_cm-1": 617, "symmetry": "Ag", "allowed_in": "Raman", "gruneisen_parameter": 0.19, "slope_cm-1_per_GPa": 1.4, "kinetic_energy_and_motion": "O 67%, S 32%; bends SO₄ groups"}, {"frequency_cm-1": 619, "symmetry": "B3g", "allowed_in": "Raman", "gruneisen_parameter": 0.36, "slope_cm-1_per_GPa": 2.7, "kinetic_energy_and_motion": "O 71%, S 29%; bends SO₄ groups"}, {"frequency_cm-1": 619, "symmetry": "B2u", "allowed_in": "infrared", "gruneisen_parameter": 0.35, "slope_cm-1_per_GPa": 2.6, "kinetic_energy_and_motion": "O 67%, S 32%; bends SO₄ groups"}, {"frequency_cm-1": 629, "symmetry": "B3u", "allowed_in": "infrared", "gruneisen_parameter": 0.3, "slope_cm-1_per_GPa": 2.3, "kinetic_energy_and_motion": "O 67%, S 30%; bends SO₄ groups"}, {"frequency_cm-1": 630, "symmetry": "B2g", "allowed_in": "Raman", "gruneisen_parameter": 0.23, "slope_cm-1_per_GPa": 1.8, "kinetic_energy_and_motion": "O 72%, S 27%; bends SO₄ groups"}, {"frequency_cm-1": 633, "symmetry": "B2u", "allowed_in": "infrared", "gruneisen_parameter": 0.24, "slope_cm-1_per_GPa": 1.8, "kinetic_energy_and_motion": "O 62%, S 35%; bends SO₄ groups"}, {"frequency_cm-1": 635, "symmetry": "B1u", "allowed_in": "infrared", "gruneisen_parameter": 0.2, "slope_cm-1_per_GPa": 1.5, "kinetic_energy_and_motion": "O 67%, S 33%; bends SO₄ groups"}, {"frequency_cm-1": 636, "symmetry": "Au", "allowed_in": "neither Raman nor infrared", "gruneisen_parameter": 0.29, "slope_cm-1_per_GPa": 2.2, "kinetic_energy_and_motion": "O 63%, S 34%; bends SO₄ groups"}, {"frequency_cm-1": 636, "symmetry": "B3g", "allowed_in": "Raman", "gruneisen_parameter": 0.26, "slope_cm-1_per_GPa": 2.0, "kinetic_energy_and_motion": "O 62%, S 34%; bends SO₄ groups"}, {"frequency_cm-1": 638, "symmetry": "Ag", "allowed_in": "Raman", "gruneisen_parameter": 0.3, "slope_cm-1_per_GPa": 2.3, "kinetic_energy_and_motion": "O 76%, S 22%; bends SO₄ groups"}, {"frequency_cm-1": 642, "symmetry": "B1g", "allowed_in": "Raman", "gruneisen_parameter": 0.32, "slope_cm-1_per_GPa": 2.5, "kinetic_energy_and_motion": "O 67%, S 29%; bends SO₄ groups"}, {"frequency_cm-1": 644, "symmetry": "B3u", "allowed_in": "infrared", "gruneisen_parameter": 0.25, "slope_cm-1_per_GPa": 2.0, "kinetic_energy_and_motion": "O 70%, S 30%; bends SO₄ groups"}, {"frequency_cm-1": 647, "symmetry": "B2g", "allowed_in": "Raman", "gruneisen_parameter": 0.42, "slope_cm-1_per_GPa": 3.3, "kinetic_energy_and_motion": "O 74%, S 23%; bends SO₄ groups"}, {"frequency_cm-1": 648, "symmetry": "B1u", "allowed_in": "infrared", "gruneisen_parameter": 0.37, "slope_cm-1_per_GPa": 2.9, "kinetic_energy_and_motion": "O 72%, S 25%; bends SO₄ groups"}, {"frequency_cm-1": 993, "symmetry": "B3g", "allowed_in": "Raman", "gruneisen_parameter": 0.54, "slope_cm-1_per_GPa": 6.5, "kinetic_energy_and_motion": "O 62%, S 38%; stretches S–O antisymmetrically"}, {"frequency_cm-1": 994, "symmetry": "Au", "allowed_in": "neither Raman nor infrared", "gruneisen_parameter": 0.54, "slope_cm-1_per_GPa": 6.5, "kinetic_energy_and_motion": "O 61%, S 38%; stretches S–O antisymmetrically"}, {"frequency_cm-1": 994, "symmetry": "B1g", "allowed_in": "Raman", "gruneisen_parameter": 0.55, "slope_cm-1_per_GPa": 6.6, "kinetic_energy_and_motion": "O 62%, S 38%; stretches S–O antisymmetrically"}, {"frequency_cm-1": 996, "symmetry": "B2u", "allowed_in": "infrared", "gruneisen_parameter": 0.54, "slope_cm-1_per_GPa": 6.5, "kinetic_energy_and_motion": "O 61%, S 38%; stretches S–O antisymmetrically"}, {"frequency_cm-1": 1028, "symmetry": "Ag", "allowed_in": "Raman", "gruneisen_parameter": 0.6, "slope_cm-1_per_GPa": 7.5, "kinetic_energy_and_motion": "O 62%, S 38%; stretches S–O antisymmetrically"}, {"frequency_cm-1": 1033, "symmetry": "B2g", "allowed_in": "Raman", "gruneisen_parameter": 0.66, "slope_cm-1_per_GPa": 8.3, "kinetic_energy_and_motion": "O 65%, S 35%; stretches S–O antisymmetrically"}, {"frequency_cm-1": 1049, "symmetry": "B1u", "allowed_in": "infrared", "gruneisen_parameter": 0.53, "slope_cm-1_per_GPa": 6.8, "kinetic_energy_and_motion": "O 87%; stretches S–O"}, {"frequency_cm-1": 1049, "symmetry": "Ag", "allowed_in": "Raman", "gruneisen_parameter": 0.82, "slope_cm-1_per_GPa": 10.3, "kinetic_energy_and_motion": "O 59%, S 41%; stretches S–O antisymmetrically"}, {"frequency_cm-1": 1052, "symmetry": "B3u", "allowed_in": "infrared", "gruneisen_parameter": 0.54, "slope_cm-1_per_GPa": 6.8, "kinetic_energy_and_motion": "O 78%, S 22%; stretches S–O"}, {"frequency_cm-1": 1058, "symmetry": "B2g", "allowed_in": "Raman", "gruneisen_parameter": 0.59, "slope_cm-1_per_GPa": 7.5, "kinetic_energy_and_motion": "O 72%, S 27%; stretches S–O"}, {"frequency_cm-1": 1060, "symmetry": "B1u", "allowed_in": "infrared", "gruneisen_parameter": 0.42, "slope_cm-1_per_GPa": 5.4, "kinetic_energy_and_motion": "O 87%; stretches S–O"}, {"frequency_cm-1": 1069, "symmetry": "Ag", "allowed_in": "Raman", "gruneisen_parameter": 0.42, "slope_cm-1_per_GPa": 5.4, "kinetic_energy_and_motion": "O 94%; stretches S–O"}, {"frequency_cm-1": 1072, "symmetry": "B3u", "allowed_in": "infrared", "gruneisen_parameter": 0.52, "slope_cm-1_per_GPa": 6.8, "kinetic_energy_and_motion": "O 82%, S 17%; stretches S–O"}, {"frequency_cm-1": 1073, "symmetry": "B3u", "allowed_in": "infrared", "gruneisen_parameter": 0.4, "slope_cm-1_per_GPa": 5.2, "kinetic_energy_and_motion": "O 59%, S 41%; stretches S–O antisymmetrically"}, {"frequency_cm-1": 1075, "symmetry": "B2g", "allowed_in": "Raman", "gruneisen_parameter": 0.39, "slope_cm-1_per_GPa": 5.1, "kinetic_energy_and_motion": "O 82%, S 18%; stretches S–O"}, {"frequency_cm-1": 1080, "symmetry": "B3u", "allowed_in": "infrared", "gruneisen_parameter": 0.37, "slope_cm-1_per_GPa": 4.8, "kinetic_energy_and_motion": "O 94%; stretches S–O"}, {"frequency_cm-1": 1083, "symmetry": "B2g", "allowed_in": "Raman", "gruneisen_parameter": 0.51, "slope_cm-1_per_GPa": 6.7, "kinetic_energy_and_motion": "O 86%; stretches S–O"}, {"frequency_cm-1": 1088, "symmetry": "B1u", "allowed_in": "infrared", "gruneisen_parameter": 0.44, "slope_cm-1_per_GPa": 5.7, "kinetic_energy_and_motion": "O 76%, S 23%; stretches S–O"}, {"frequency_cm-1": 1096, "symmetry": "B2u", "allowed_in": "infrared", "gruneisen_parameter": 0.59, "slope_cm-1_per_GPa": 7.8, "kinetic_energy_and_motion": "O 59%, S 41%; stretches S–O antisymmetrically"}, {"frequency_cm-1": 1096, "symmetry": "Ag", "allowed_in": "Raman", "gruneisen_parameter": 0.26, "slope_cm-1_per_GPa": 3.4, "kinetic_energy_and_motion": "O 92%; stretches S–O"}, {"frequency_cm-1": 1098, "symmetry": "Au", "allowed_in": "neither Raman nor infrared", "gruneisen_parameter": 0.59, "slope_cm-1_per_GPa": 7.8, "kinetic_energy_and_motion": "O 58%, S 41%; stretches S–O antisymmetrically"}, {"frequency_cm-1": 1106, "symmetry": "B3g", "allowed_in": "Raman", "gruneisen_parameter": 0.58, "slope_cm-1_per_GPa": 7.7, "kinetic_energy_and_motion": "O 57%, S 43%; stretches S–O antisymmetrically"}, {"frequency_cm-1": 1108, "symmetry": "B1g", "allowed_in": "Raman", "gruneisen_parameter": 0.57, "slope_cm-1_per_GPa": 7.7, "kinetic_energy_and_motion": "O 57%, S 43%; stretches S–O antisymmetrically"}, {"frequency_cm-1": 1113, "symmetry": "B1u", "allowed_in": "infrared", "gruneisen_parameter": 0.35, "slope_cm-1_per_GPa": 4.7, "kinetic_energy_and_motion": "O 61%, S 39%; stretches S–O antisymmetrically"}, {"frequency_cm-1": 1125, "symmetry": "Ag", "allowed_in": "Raman", "gruneisen_parameter": 0.34, "slope_cm-1_per_GPa": 4.7, "kinetic_energy_and_motion": "O 63%, S 37%; stretches S–O antisymmetrically"}, {"frequency_cm-1": 1178, "symmetry": "B2g", "allowed_in": "Raman", "gruneisen_parameter": 0.21, "slope_cm-1_per_GPa": 3.0, "kinetic_energy_and_motion": "O 67%, S 33%; stretches S–O antisymmetrically"}, {"frequency_cm-1": 1218, "symmetry": "B1u", "allowed_in": "infrared", "gruneisen_parameter": 0.33, "slope_cm-1_per_GPa": 4.9, "kinetic_energy_and_motion": "O 65%, S 35%; stretches S–O antisymmetrically"}, {"frequency_cm-1": 1264, "symmetry": "B3u", "allowed_in": "infrared", "gruneisen_parameter": 0.19, "slope_cm-1_per_GPa": 2.9, "kinetic_energy_and_motion": "O 62%, S 38%; stretches S–O antisymmetrically"}, {"frequency_cm-1": 1309, "symmetry": "Ag", "allowed_in": "Raman", "gruneisen_parameter": -0.04, "slope_cm-1_per_GPa": -0.6, "kinetic_energy_and_motion": "O 57%, S 43%; stretches S–O antisymmetrically"}, {"frequency_cm-1": 1318, "symmetry": "B3u", "allowed_in": "infrared", "gruneisen_parameter": 0.15, "slope_cm-1_per_GPa": 2.4, "kinetic_energy_and_motion": "O 59%, S 41%; stretches S–O antisymmetrically"}, {"frequency_cm-1": 1328, "symmetry": "B1u", "allowed_in": "infrared", "gruneisen_parameter": 0.07, "slope_cm-1_per_GPa": 1.1, "kinetic_energy_and_motion": "O 57%, S 42%; stretches S–O antisymmetrically"}, {"frequency_cm-1": 1357, "symmetry": "B2g", "allowed_in": "Raman", "gruneisen_parameter": 0.06, "slope_cm-1_per_GPa": 0.9, "kinetic_energy_and_motion": "O 57%, S 43%; stretches S–O antisymmetrically"}], "bulk_modulus_GPa": 83, "percent_change_of_axes_for_1_percent_of_volume": {"a": 0.32, "b": 0.28, "c": 0.4}}, "structure": {"cell": {"a": 8.628, "b": 5.472, "c": 10.974}, "sites": [["Zr", "4c", 0.2448, 0.25, 0.1038], ["S", "4c", 0.1469, 0.25, 0.4075], ["S", "4c", 0.4989, 0.25, 0.6553], ["O", "4c", 0.0693, 0.25, 0.9675], ["O", "4c", 0.1081, 0.25, 0.747], ["O", "4c", 0.2613, 0.25, 0.3081], ["O", "4c", 0.4879, 0.25, 0.1428], ["O", "8d", 0.1052, 0.5334, 0.1622], ["O", "8d", 0.1672, 0.0297, 0.4825]], "relaxed_in": "r²SCAN", "starting_structure": "a calculated one from the Materials Project"}, "ground_state": {"method": "r²SCAN", "program": "dft", "energy_above_hull_meV_per_atom": 0, "magnetic_order": "none"}, "notes_on_the_results": {"notes": ["A separate calculation of its harmonic spectrum, by frozen waves, found no imaginary mode at its own wavevectors."]}, "run_times": {"this_property": ["r²SCAN relaxation in a fixed cell, 8 runs (44 atoms, 90 k-points): from 19 s (1 step) to 75 s (7 steps) on 16 vCPUs (AMD EPYC), summing to 5.8 min.", "r²SCAN DFPT Γ-point phonons with their ground state, 3 runs (44 atoms, 24 k-points): 1.8 to 3.3 min each on 16 vCPUs (Intel Xeon), summing to 7.7 min.", "Together these used 3.6 vCPU-hours."]}}